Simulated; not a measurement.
{"formula": "Y6GaSe2S3", "space_group": "C2/m", "property": "electric field gradients and quadrupole couplings", "method": {"name": "r²SCAN", "program": "dft", "known_error": "In our tests on 74 crystals, 83 quadrupole couplings of various elements lay typically 10% from the measured ones, and within 25% four times in five, though small ones can be far off."}, "notes": ["The gradients are for atoms at rest. Vzz is the tensor's principal value of largest size. A coupling is the size of eQVzz/h, for the isotope's tabulated quadrupole moment Q (Stone, IAEA, INDC(NDS)-0833, 2021). A site's number counts its element's sites in the structure's order.", "At Y1, Y2, Se, S1 and S2, a coarser mesh of k-points may change the gradient by up to a quarter, or by 0.04 × 10²¹ V/m² where it is small."], "caution": "Some of these results are doubtful; see the notes after them.", "values": {"sites": {"Y1": {"Vzz_1e21_V_per_m2": -4.5, "asymmetry": 0.04}, "Y2": {"Vzz_1e21_V_per_m2": -4.74, "asymmetry": 0.04}, "Ga": {"Vzz_1e21_V_per_m2": 0.52, "asymmetry": 0.51, "Vzz_axis": "along b", "isotope": "69Ga", "quadrupole_coupling_size_MHz": 2.15, "highest_NQR_line_MHz": 1.12}, "Se": {"Vzz_1e21_V_per_m2": 2.21, "asymmetry": 0.09}, "S1": {"Vzz_1e21_V_per_m2": 1.96, "asymmetry": 0.94, "isotope": "33S", "quadrupole_coupling_size_MHz": 3.29, "highest_NQR_line_MHz": 1.87}, "S2": {"Vzz_1e21_V_per_m2": -1.44, "asymmetry": 0.11, "isotope": "33S", "quadrupole_coupling_size_MHz": 2.42, "highest_NQR_line_MHz": 1.21}}}, "structure": {"cell": {"a": 6.991, "b": 12.072, "c": 6.927, "beta": 109.63}, "sites": [["Y", "4i", 0.236, 0, 0.7424], ["Y", "8j", 0.247, 0.1613, 0.2571], ["Ga", "2a", 0, 0, 0], ["Se", "4g", 0, 0.3339, 0], ["S", "2d", 0, 0.5, 0.5], ["S", "4h", 0, 0.1703, 0.5]], "relaxed_in": "r²SCAN", "starting_structure": "a calculated one from the Alexandria database"}, "ground_state": {"method": "r²SCAN", "program": "dft", "energy_above_hull_meV_per_atom": 10, "magnetic_order": "none"}, "notes_on_the_results": {"notes": ["At Ga, a coarser mesh of k-points changes the gradient by 24%.", "By Löwdin's projections, Ga's p orbital along the axis of Vzz holds 0.93 electrons, and the two across it 0.95 each on average. These counts move charge from anions to cations, so they compare only between sites with like neighbours, and to about 0.03 electron. In our tests an imbalance of under 0.2 electron followed the gradient poorly.", "Where the asymmetry is near 1, Vzz's sign and axis say little."]}, "run_times": {"this_property": ["r²SCAN single point with electric field gradients, 2 runs (12 atoms): 12 s (288 k-points) and 21 s (9×9×9 k-mesh) on 16 vCPUs (AMD EPYC).", "r²SCAN single point (12 atoms, 288 k-points): 16 s on 16 vCPUs (AMD EPYC).", "Together these used 13 vCPU-minutes."]}}